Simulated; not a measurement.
{"formula": "SiO2", "space_group": "I-43m", "property": "surface energy and band edges", "of": {"face": "(1 1 0)", "termination": "half a plane of O, with 2 Si at 1.55 Å beneath it as cut"}, "method": {"name": "r²SCAN on a slab, with HSE06 for the band edges that are marked so", "program": "dft", "known_error": "In our tests on ten faces, ionisation energies were on average 0.4 eV off in HSE06 and 0.8 in r²SCAN, and up to 1.1 and 1.7 too low (MgO), and seven faces' affinities 0.3 and 0.4 eV off on average, and up to 0.9 and 1.2; the surface energy is untested."}, "notes": ["The cut parts groups that share a corner in the crystal, and leaves the bridging O on only one of them. Such a face may bond again in a way that wasn't found, and lie much lower.", "The band edges are the crystal's own, and leave out the face's states in the gap.", "The cut leaves half of one plane on each side, and a face that ends in a whole plane can have very different values.", "The cut breaks 3.7 Si–O (1.61 Å) bonds per nm², for the two new faces together.", "The slab is bare and stoichiometric. A learned potential (PET-OMat) chose its cut and starting positions, from which r²SCAN relaxed it, with its middle held. A reconstruction may have been missed.", "The remaining notes are on the crystal's structure and ground state.", "The gap in r²SCAN is typically 20 to 30% too narrow, by our tests."], "caution": "Some of these results are doubtful; see the notes after them.", "values": {"surface_energy_J_per_m2": 1.52, "ionisation_energy_eV": 10.76, "electron_affinity_eV": 4.23, "ionisation_energy_hse06_eV": 11.69, "electron_affinity_hse06_eV": 4.2, "gap_at_face_eV": 2.43, "filled_surface_states_above_valence_top_eV": 3.35, "empty_surface_states_below_conduction_bottom_eV": 0.75, "tensile_surface_stress_averaged_over_directions_N_per_m": 0.1, "outer_atoms_move_out_from_slab_middle_A": {"O": 0.14}}, "measured": ["Measured on SiO2 (amorphous): electron affinity 0.9 eV (300 K, approximate).", "Measured on SiO2 (amorphous): electron affinity 0.9 eV (298 K).", "Measured on SiO2 (phase not stated): electron affinity 0.9 eV.", "Measured on SiO2 (amorphous): ionisation energy 9.4 eV.", "Measured on SiO2 (amorphous): mean surface energy 0.26 J/m² (296 K, total surface energy, anhydrous, heat of solution).", "Measured on SiO2 (amorphous, fused silica): mean surface energy 0.3 J/m² (approximate, solid-vapour).", "Measured on SiO2 (phase not stated): mean surface energy 0.287 J/m²."], "structure": {"cell": {"a": 8.774}, "sites": [["Si", "12d", 0.25, 0.5, 0], ["O", "24g", 0.1452, 0.1452, 0.4597]], "relaxed_in": "r²SCAN", "starting_structure": "a calculated one from the Materials Project", "slab": {"atoms": 54, "thickness_A": 18.6, "surface_cell": {"a": 7.6, "b": 7.6, "gamma": 109.5}}}, "ground_state": {"method": "r²SCAN", "program": "dft", "energy_above_hull_meV_per_atom": 16, "magnetic_order": "none"}, "notes_on_the_results": {"notes": ["The face's states suggest that broken Si–O bonds are left dangling, and a face that rebonds can have a far lower energy and other band edges.", "The gap is wider than any in our tests, so the band edges may be off by more than in those.", "The remaining notes are on the crystal's structure and ground state.", "The crystal lies 16 meV per atom above another structure of this formula, a measured one (COD 9005017) in space group P3_221."]}, "run_times": {"this_property": ["The learned potential PET-OMat, first guess at the structure, which DFT may not use (18 atoms): 11 s on 4 vCPUs (AMD EPYC).", "The learned potential PET-OMat, screening and relaxations of candidate slabs, 3 runs (at most 128 atoms): from 3.0 min (1 face) to 11 min (8 faces) on 16 vCPUs (AMD EPYC), summing to 20 min.", "r²SCAN single point, 12 runs: from 17 s (36 atoms, 9 k-points, cell with vacuum) to 12 min (126 atoms, 25 k-points, cell with vacuum) on 16 vCPUs (Intel Xeon), summing to 27 min.", "r²SCAN single point, 5 runs: from 16 s (18 atoms, 54 k-points) to 65 s (18 atoms, 126 k-points) on 4 vCPUs (Intel Xeon), summing to 2.6 min.", "r²SCAN relaxation in a fixed cell, 6 runs (cell with vacuum): from 42 s (36 atoms, 9 k-points, 7 steps) to 4.1 min (126 atoms, 4 k-points, 9 steps) on 16 vCPUs (Intel Xeon), summing to 11 min.", "r²SCAN single point with band energies, 3 runs (9 k-points, cell with vacuum): from 50 s (54 atoms, bands at 13 k-points) to 5.6 min (126 atoms, bands at 14 k-points) on 16 vCPUs (Intel Xeon), summing to 8.3 min.", "r²SCAN single point with band energies (18 atoms, 3×3×3 k-mesh, bands at 1 k-point): 12 s on 4 vCPUs (Intel Xeon).", "HSE06 single point with band energies (18 atoms, 3×3×3 k-mesh, bands at 1 k-point): 19 s on 16 vCPUs (Intel Xeon).", "HSE06 single point, 3 runs (4 k-points, cell with vacuum): from 33 s (36 atoms) to 5.1 min (90 atoms) on 16 vCPUs (Intel Xeon), summing to 7.0 min.", "Together these used 20 vCPU-hours.", "These runs were for 3 cuts of its faces together."]}}